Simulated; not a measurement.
{"property": "core-level binding energies and their shifts (XPS)", "surface": "Si(100)-(2×1), with one NH₂ and one H on each dimer, and every NH₂ on the same side of the row", "species": "Zr(NMe2)4 (tetrakis(dimethylamido)zirconium), adsorbed whole. Its Zr is bonded to 1 N of the surface. It accepts 2 hydrogen bonds.", "structure_from": "r²SCAN+rVV10 in our DFT code relaxed it, after a search with a learned potential. It's the lowest structure found in which the adsorbate stays whole, and its reactions, which may lead lower, weren't searched for. In that functional it lies at -0.96 eV from the clean slab and the free adsorbate.", "series": ["Core levels after adsorption of compounds of Zr on Si(100)-(2×1), with one NH₂ and one H on each dimer, and every NH₂ on the same side of the row, changing the ligands", "Core levels after adsorption of the compounds M(NMe2)4 on Si(100)-(2×1), with one NH₂ and one H on each dimer, and every NH₂ on the same side of the row, changing the central atom M", "Core levels after adsorption of Zr(NMe2)4 on Si(100), changing how the surface is ended"], "slab": "The slab was cut from the bulk crystal, with 7 atomic layers and an H-capped back. The lowest 2 layers and their H are held. The top's arrangement is the lowest in DFT of several that annealing with the learned potential PET-MAD-S proposed. Here its cell has 56 Si, 52 H, 8 N, Zr and 8 C in all, on 1.18 nm², which makes 0.85 of the added species per nm².", "definition": "A binding energy is the energy that takes one electron out of that atom's core shell, with the other electrons relaxed and the nuclei held, as in the main line of an X-ray photoelectron spectrum (XPS). It counts from the clean face's vacuum level, with the substrate's own lines held where they are on the clean face, as spectra are aligned in practice. A measured spectrum counts from the sample's Fermi level, and so lies several eV lower, so it's the distances between the lines here, the substrate's included, that compare with one. A shift is this line less the other, so that a positive one is a higher binding energy. Its initial-state part is the change in the depth of the shell's Kohn–Sham level without a hole, and its final-state part is the rest, which is negative where the hole is better screened. Satellites, multiplets and vibrations are left out.", "method": "Plane-wave PAW DFT in VASP 6.6.1, in r²SCAN, HSE06 and PBEsol, all on that one structure, with a cutoff of 450 eV, real-space projectors, Gaussian smearing of 0.05 eV, a shifted 2×2 mesh, and the Coulomb kernel cut off across the vacuum. The PAW files are Si_GW, H, N_GW, Zr_sv and C. Each energy is the difference of two self-consistent total energies, with and without the hole (ΔSCF). The hole is spherical and has no spin, and the rest of the core is frozen. The runs have no spin. The electron leaves the slab. Our own classical correction turns the thin slab, with a hole in every cell, into a thick solid with one hole. It treats the hole as a charge in a layered dielectric (after Komsa and Pasquarello, Phys. Rev. Lett. 110, 095505, 2013), whose permittivity is the slab's own answer to a field in r²SCAN. With a hole the bands' fillings are held, with few or no empty bands, so VASP's warnings of too few bands and of their order are expected. The energy is minimised until a step gains under 3 meV, or for at most 16 steps (twice, if those still gain over 30), in PBEsol from the ground state's orbitals, and then in each other functional from the last one's. That aims at the state which grows out of the ground state, though where the hole pulls an empty level down, electrons can drift into it. HSE06 took one point of that mesh, plus r²SCAN's change from there to the whole mesh. Charges are Bader's, from critic2, and count the hole's own. They're only a rough guide to a shift, since a hole makes its atom's basin swell, and the border between two atoms of one element moves easily. So a species' gain of Bader electrons overstates what the hole draws from the slab, most of all where its atom is bonded to the surface. A bond here is a distance within about 0.4 Å of the sum of two covalent radii.", "scale": "The calculation gives only differences, so each functional is made to match one measured line of each element, which no shift depends on: Zr 3d5/2 at 178.8 eV from the Fermi level in zirconium (as given by the X-Ray Data Booklet), with HSE06 made to match r²SCAN on ZrCl4 gas instead; N 1s at 405.52 eV in NH3 gas (as given by Jana and Herbert, 2023); C 1s at 290.84 eV in CH4 gas (as given by Wang and Chong, 2025); Si 2p3/2 at 107.1 eV in SiH4 gas (our estimate from the 107.3 eV that Ozaki et al., 2016 give for Si 2p, which we take for the doublet's centre). ", "known_errors": "Our lab check was on bare and ended faces of Si, Ge, diamond and SiC, small organic molecules on Si and Ge, and bare III–V faces. r²SCAN missed 31 measured shifts between two lines of one element in one sample by 0.12 eV on average, or 25% of their mean size (HSE06 by 0.12 eV and PBEsol by 0.14 eV), and by 0.6 at most, and had the right sign in 24 of the 25 of 0.2 eV or more. It missed 6 distances between lines of unlike elements by 0.17 eV on average, or 0.06% (HSE06 by 0.16 eV and PBEsol by 0.24 eV), and by 0.3 at most. In a change of those from one species or surface to another it missed by 0.23 eV, or 25% of the changes' mean size. That met our own marks. It had no case like this one, with such a species on this sort of substrate, so these values' errors may be larger. A transition metal's own line in a compound is less sure: r²SCAN missed 6 measured shifts of Ti, Cr, Fe and Co between gases by 0.45 eV on average, or 18% (HSE06 by 0.30 eV). The scale of Zr is set in a metallic crystal, and carries over to other materials less well. On such scales r²SCAN's binding energies of gases were off from measurements by -0.1 to +0.1 eV for Sn, -1.2 to -0.3 eV for Ti, -1.1 to -0.3 eV for Cr, +0.3 to +0.4 eV for Fe and +0.2 to +0.9 eV for Co (at most 0.3%), and no other element was tested. A distance between such a line and another element's has that error too, and shifts between like compounds should be surer. On the molecules by which we chose the PAW files, r²SCAN's shifts differed on average from those of all-electron PySCF, whose whole core relaxes, by 0.05 eV for Zr (2%; 4 molecules; 0.05 eV in the final-state part alone), 0.04 eV for N (1%; 8 molecules; 0.02 eV in the final-state part alone), 0.05 eV for C (1%; 10 molecules; 0.03 eV in the final-state part alone) and 0.18 eV for Si (7%; 6 molecules; 0.11 eV in the final-state part alone). In tests on a few insulators and semiconductors, a line moved by 0.03 eV on average and 0.16 at most with the holes twice as far apart, at the same coverage (21 holes, in PBEsol); by 0.03 eV on average and 0.10 at most with a thicker slab (9 holes, in PBEsol); by 0.01 eV on average and 0.08 at most with a finer k-mesh (15 holes, in PBEsol); by 0.03 eV on average and 0.13 at most with a cutoff of 600 eV and exact projectors (9 holes, in r²SCAN). No shift of a surface species from a free molecule was checked against measurements, and such a one also has the error of the face's vacuum level. The lines are for this coverage, and include the field of the species in the other cells. In three PBEsol tests outside metals, a quarter of the coverage moved a line by 0.14 to 0.37 eV, or 14 to 27% of the species' change to the vacuum level. A line also depends on its structure: bonds 0.02 Å shorter moved one molecule's Hf 4f by 0.22 eV.", "substrate": {"about": "Its own lines are of a hole on one atom near the clean slab's middle, which is only 6 Å under its outermost atoms, moved by their initial-state shifts to the mean of that element's atoms there.", "binding_energy_eV": {"Si 2p3/2": {"r²SCAN": 103.25, "HSE06": 103.36, "PBEsol": 103.39}}, "standard_deviation_of_those_atoms'_levels_in_r²SCAN_eV": {"Si": 0.16}, "electronic_permittivity_in_the_slab's_middle_in_r²SCAN": 11.2, "change_of_the_vacuum_level_from_the_clean_face's_in_r²SCAN_eV": 0.23}, "lines": [{"line": "Zr 3d5/2", "atom": "Zr1", "which_is": "Zr in Zr(NMe2)4, bonded to 4 N, and to N of the surface", "atoms_like_it_with_itself": 1, "bond_lengths_ang": {"N": [2.05, 2.06, 2.11, 2.13], "surface N": [2.59]}, "height_over_the_clean_face's_outermost_heavy_atom_ang": 2.5, "binding_energy_eV": {"r²SCAN": 184.24, "HSE06": 184.22, "PBEsol": 183.93}, "shifts": [{"from": "free Zr(NMe2)4's Zr bonded to 4 N", "eV": {"r²SCAN": -0.98, "HSE06": -1.0, "PBEsol": -1.0}, "initial-state_part_in_r²SCAN_eV": 0.07, "final-state_part_in_r²SCAN_eV": -1.05}], "in_r²SCAN": {"bader_charge_without_and_with_the_hole_e": [2.36, 2.26], "species'_gain_of_bader_electrons_with_the_hole": 0.13, "correction_for_the_hole's_images_already_included_eV": 3.47}}, {"line": "N 1s", "atom": "N2", "which_is": "N in Zr(NMe2)4, bonded to 2 C and Zr", "atoms_like_it_with_itself": 4, "bond_lengths_ang": {"C": [1.45, 1.45], "Zr": [2.11]}, "hydrogen_bonds": ["accepted from N, 2.13 Å from the H"], "height_over_the_clean_face's_outermost_heavy_atom_ang": 2.2, "binding_energy_eV": {"r²SCAN": 401.56, "HSE06": 401.59, "PBEsol": 401.72}, "shifts": [{"from": "free Zr(NMe2)4's N bonded to 2 C and Zr", "eV": {"r²SCAN": -1.28, "HSE06": -1.29, "PBEsol": -1.3}, "initial-state_part_in_r²SCAN_eV": -0.18, "final-state_part_in_r²SCAN_eV": -1.1}], "in_r²SCAN": {"bader_charge_without_and_with_the_hole_e": [-1.28, -1.22], "species'_gain_of_bader_electrons_with_the_hole": 0.11, "range_of_the_like_atoms'_initial-state_shifts_from_this_one_eV": [-0.23, 0.26], "correction_for_the_hole's_images_already_included_eV": 3.4}}, {"line": "C 1s", "atom": "C3", "which_is": "C in Zr(NMe2)4, bonded to 3 H and N", "atoms_like_it_with_itself": 8, "bond_lengths_ang": {"H": [1.1, 1.1, 1.1], "N": [1.45]}, "height_over_the_clean_face's_outermost_heavy_atom_ang": 5.2, "binding_energy_eV": {"r²SCAN": 289.71, "HSE06": 289.71, "PBEsol": 289.69}, "shifts": [{"from": "free Zr(NMe2)4's C bonded to 3 H and N (the mean of 8 such atoms, at 290.89 eV in r²SCAN, which lie from 290.81 to 290.98)", "eV": {"r²SCAN": -1.18, "HSE06": -1.21, "PBEsol": -1.18}, "initial-state_part_in_r²SCAN_eV": -0.21, "final-state_part_in_r²SCAN_eV": -0.97}], "in_r²SCAN": {"bader_charge_without_and_with_the_hole_e": [0.41, -0.74], "species'_gain_of_bader_electrons_with_the_hole": 0.1, "range_of_the_like_atoms'_initial-state_shifts_from_this_one_eV": [-0.19, 0.18], "correction_for_the_hole's_images_already_included_eV": 3.75}}, {"line": "N 1s", "atom": "N4", "which_is": "surface N bonded to 2 H and Si, and to Zr of the species", "atoms_like_it_with_itself": 1, "bond_lengths_ang": {"H": [1.02, 1.02], "Si": [1.8], "species Zr": [2.59]}, "height_over_the_clean_face's_outermost_heavy_atom_ang": -0.1, "binding_energy_eV": {"r²SCAN": 402.75, "HSE06": 402.81, "PBEsol": 402.66}, "in_r²SCAN": {"bader_charge_without_and_with_the_hole_e": [-1.63, -1.46], "correction_for_the_hole's_images_already_included_eV": 3.06}}], "agreement_of_the_functionals": {"shifts_whose_sign_they_agree_on": 3, "shifts_whose_sign_they_disagree_on": 0, "their_mean_span": "0.02 eV, or 2% of the shifts' mean size"}, "clean_face's_top_atoms'_binding_energies_in_r²SCAN_eV": ["N bonded to 2 H and Si, 0.0 Å deep: 402.50"], "structure": {"about": "In Å, with z along the outward normal. The atoms with lines are numbered, and the rest of the species and the slab's nearest atoms follow.", "cell_ang": [[10.872, 0.0, 0.0], [0.0, 10.872, 0.0], [0.0, 0.0, 27.0]], "atoms": ["Zr1 0.00 0.00 0.00", "N2 2.01 0.58 -0.22", "C3 0.85 -0.91 2.69", "N4 -0.11 -0.21 -2.58", "C -0.76 0.82 3.03", "N -0.04 0.04 2.06", "H -1.39 0.19 3.69", "H -0.08 1.38 3.69", "H -1.41 1.53 2.53", "H 1.60 -0.42 3.33", "H 1.40 -1.50 1.94", "H 0.31 -1.63 3.33", "C -1.08 2.90 -0.17", "N -1.39 1.49 -0.23", "C -2.81 1.23 -0.09", "H -1.41 3.36 0.77", "H 0.00 3.06 -0.26", "H -1.56 3.46 -0.99", "H -3.00 0.15 -0.12", "H -3.39 1.69 -0.90", "H -3.21 1.61 0.86", "C 2.64 1.44 0.77", "C 2.99 -0.34 -0.78", "H 1.90 2.10 1.23", "H 3.42 2.06 0.32", "H 3.11 0.86 1.58", "H 2.54 -0.94 -1.57", "H 3.84 0.20 -1.22", "H 3.41 -1.03 -0.03", "C 0.17 -3.02 -0.70", "N -0.73 -1.99 -0.21", "C -1.62 -2.54 0.80", "H 0.82 -3.43 0.09", "H -0.38 -3.87 -1.13", "H 0.82 -2.62 -1.49", "H -2.27 -1.76 1.20", "H -2.26 -3.33 0.38", "H -1.07 -2.98 1.64", "H -0.41 0.76 -2.67", "H -0.96 -0.74 -2.40", "Si 0.56 -0.76 -4.16", "H 2.49 1.90 -1.82", "H -2.73 2.56 -2.79", "H -2.08 -2.67 -1.81", "H 5.47 -0.16 -2.76", "H 2.69 -2.90 -2.77", "H -0.03 -5.61 -2.75", "N 2.96 2.53 -2.47", "N -2.70 -3.10 -2.49", "Si 2.29 -2.48 -4.14", "Si 5.02 0.25 -4.14", "H -3.61 -2.67 -2.43", "H 2.53 3.45 -2.42", "Si -0.43 -5.20 -4.13", "Si -1.20 -1.73 -5.40", "Si 3.31 1.97 -4.08", "Si 1.54 1.03 -5.35", "Si -2.15 -3.48 -4.10", "Si -3.14 2.96 -4.18"]}, "run_times": ["the ground state of a slab in VASP, in PBEsol and then r²SCAN, with its answer to a field (125 atoms): 697 s on 16 vCPUs (AMD EPYC).", "the ground state of a slab in VASP, in PBEsol and then r²SCAN and then HSE06 (125 atoms): 822 s on 16 vCPUs (AMD EPYC).", "a core hole of a slab in VASP, in PBEsol and then r²SCAN, 4 runs (125 atoms): 316 to 699 s each on 16 vCPUs (AMD EPYC, Intel Xeon).", "a core hole of a slab in VASP, in PBEsol and then r²SCAN and then HSE06, 4 runs (125 atoms): 465 to 659 s each on 16 vCPUs (AMD EPYC, Intel Xeon)."]}